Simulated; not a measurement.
{"formula": "Be4Te3Se", "space_group": "P-4m2", "property": "point defect", "of": {"defect": "Te vacancy", "site": ["Te", "2f", 0.5, 0.5, 0.2595]}, "method": {"name": "DD-RSH-CAM supercell at one k-point, with the atoms held where r²SCAN left them after a search in PBEsol, and corrected for its size", "program": "VASP 6.6.1, with our DFT code for the band gap and the permittivities, and pydefect 0.10.1 for the correction", "known_error": "Seven anion vacancies' levels were 0.2 eV from measured ones on average."}, "notes": ["The remaining notes are on the crystal's structure and ground state.", "The gap in r²SCAN is typically 20 to 30% too narrow, by our tests.", "With spin–orbit coupling a gap in r²SCAN is usually too narrow, so it needn't be nearer the real one than the gap without."], "caution": "Some of these results are doubtful; see the notes after them.", "values": {"host_band_gap_eV": 2.9, "stable_charges": [2, 1, 0], "further_charges_may_be_stable": true, "transition_levels": [{"charges": "+2/+1", "above_valence_band_eV": 1.48, "below_conduction_band_eV": 1.43}, {"charges": "+1/0", "above_valence_band_eV": 1.6, "below_conduction_band_eV": 1.3}]}, "structure": {"cell": {"a": 3.92, "c": 11.049}, "sites": [["Be", "2g", 0, 0.5, 0.13], ["Be", "2g", 0, 0.5, 0.6103], ["Te", "1a", 0, 0, 0], ["Te", "2f", 0.5, 0.5, 0.2595], ["Se", "1d", 0, 0, 0.5]], "relaxed_in": "r²SCAN", "starting_structure": "a calculated one, made by putting other elements into a structure from the Materials Project or the Crystallography Open Database and relaxing it with the learned potential PET-OMat"}, "ground_state": {"method": "r²SCAN", "program": "our DFT code", "energy_above_hull_meV_per_atom": 28, "magnetic_order": "none"}, "notes_on_the_results": {"notes": ["Charges from +2 to 0 were calculated, in a supercell of 64 atoms whose images lie 11.1 Å apart. There, at one mean-value k-point, away from Γ, VASP relaxed eight defect structures with PBEsol, and then, with r²SCAN, the best at each charge that the defect held. A relaxation stops, often at its first step in the second functional, once it is predicted to gain under 4 meV more in the first or 8 meV in the second, and that gain is counted. One that runs out of steps may have up to 50 meV left. The size correction (after Kumagai and Oba) uses a static permittivity of 8.1 to 8.2 by axis. Of two sites it is on the one that is lowest at a charge of +2, by 0.04 eV in PBEsol. Its other charges were started only there, and on another site its levels may differ.", "VASP then ran DD-RSH-CAM on three of the defect's structures and on the perfect cell, with the atoms held. Those are the states that were stable in r²SCAN or might become so, and the hybrid hasn't tested any other charge. The valence-band top is the perfect cell's highest level, moved by r²SCAN's step from its k-point to the true top, and the gap of 2.9 eV is DD-RSH-CAM's by our DFT code. These values leave out spin–orbit coupling, which narrows the ground state's gap by 0.28 eV. DD-RSH-CAM's share of exact exchange falls from 100% at short range to 15% at long range, which is the inverse of the crystal's electronic permittivity, and is half way between at 0.4 Å.", "As the Fermi level rises through the gap, the defect's charge seems to go from +2 to +1, then 0. (+2/+1) lies 1.48 eV above the valence-band top and 1.43 eV below the conduction-band bottom. (+1/0) lies 1.60 eV above the valence-band top and 1.30 eV below the conduction-band bottom. No negative state was found to be stable in the gap.", "Counting from the valence-band top, the study from r²SCAN's energies, in HSE06's gap of 2.6 eV, has (+2/+1) at 1.23 eV; (+1/0) at 1.36 eV. That puts (+2/+1) 1.40 eV and (+1/0) 1.26 eV below HSE06's conduction-band bottom.", "At a charge of +2, its 4 nearest Be (at first 2.43 Å away) move about 0.5 Å outwards. At a charge of +1, with one unpaired electron and 69% of the atoms' spin on four Be, its 4 nearest Be (at first 2.43 Å away) move about 0.2 Å outwards. At a charge of 0, its 4 nearest Be (at first 2.43 Å away) move by 0.1 to 0.3 Å inwards.", "No run was made at a negative charge, since the search stops where PBEsol shows no level of the defect's own for more electrons, so such a state isn't ruled out.", "The study in r²SCAN has these doubts, which the hybrid hasn't tested. With the Fermi level at the conduction-band bottom, Se on Te's site and a distant vacancy of Se together cost 1.2 eV less, so there this vacancy may turn into such a pair. A separate search, for the crystal's doping limits, found this defect lower, with a formation energy at the valence-band top of 6.08 eV at a charge of −1, 7.99 eV at −2 and 10.85 eV at −3, though perhaps on another site. So a stable charge or a level may be missing or wrong here.", "The charge +1 is stable by only 0.06 eV, which is within this method's error, so it may not be stable at all."]}, "run_times": {"this_property": ["Our DFT code, r²SCAN DFPT permittivity and Born charges with their ground state (8 atoms, 100 k-points, further k-points of its own for the field's response): 52 s on 4 vCPUs (AMD EPYC).", "Our DFT code, RPA@r²SCAN dielectric matrix at one q-point with its ground state (8 atoms, 4 k-points, 708 empty bands, 150 eV screening cutoff): 9 s on 16 vCPUs (AMD EPYC).", "Our DFT code, DD-RSH-CAM single point (8 atoms, 50 k-points): 30 s on 16 vCPUs (AMD EPYC).", "Our DFT code, DD-RSH-CAM's screened stand-in single point with band energies (8 atoms, 50 k-points, bands at 3 k-points): 43 s on 16 vCPUs (AMD EPYC).", "Our DFT code, r²SCAN single point (8 atoms, 50 k-points): 6 s on 4 vCPUs (AMD EPYC).", "Our DFT code, HSE06 single point with band energies (8 atoms, 50 k-points, bands at 3 k-points): 40 s on 16 vCPUs (AMD EPYC).", "Our DFT code, r²SCAN single point with band energies (8 atoms, 128 k-points, bands at 4 k-points): 10 s on 4 vCPUs (AMD EPYC).", "Our DFT code, r²SCAN DFPT Γ-point phonons, permittivity and Born charges with their ground state (8 atoms, 100 k-points, further k-points of its own for the field's response): 30 s on 16 vCPUs (AMD EPYC).", "pydefect, finite-size charge corrections, 9 runs: 2 to 3 s each on 4 vCPUs, summing to 23 s.", "Its runs, timed or not, include those on the perfect crystal, and the semilocal search for the defect's structures."]}}